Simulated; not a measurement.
{"formula": "TiBr4", "space_group": "P2_1/c", "property": "band gap", "method": {"name": "HSE06, without phonons or spin–orbit coupling, but for the values that name the coupling", "program": "dft", "known_error": ""}, "notes": ["HSE06's band edges were sought on its k-mesh, at points where the ground state's bands lie at or near their edges, and where its own levels pointed to a narrower gap. So a place that symmetry doesn't fix is usually taken from those bands, and is only rough.", "Coordinates of k are in the reciprocal axes of the conventional cell."], "structure": {"cell": {"a": 10.121, "b": 6.773, "c": 10.134, "beta": 101.79}, "sites": [["Ti", "4e", 0.2499, 0.0789, 0.3694], ["Br", "4e", 0.066, 0.0774, 0.1899], ["Br", "4e", 0.1906, 0.5827, 0.0508], ["Br", "4e", 0.3116, 0.0972, 0.9276], ["Br", "4e", 0.4279, 0.5849, 0.8043]], "relaxed_in": "r²SCAN+rVV10", "starting_structure": "a calculated one from the Materials Project"}, "values": {"band_gap_eV": 3.76, "gap_type": "indirect", "valence_top_at": "near k = (0.37, 0, 0.25)", "conduction_bottom_at": "zone-boundary point k = (0, 0.5, 0.5)", "least_direct_gap_eV": 3.8, "least_direct_gap_at": "near k = (0, 0.43, 0)", "band_gap_with_spin_orbit_eV": 3.71}, "ground_state": {"method": "r²SCAN+rVV10", "program": "dft", "energy_above_hull_meV_per_atom": 0, "band_gap_eV": 2.9, "magnetic_order": "none"}, "notes_on_the_results": {"notes": ["The gap with spin–orbit coupling is HSE06's, less the 0.05 eV that the coupling takes from the gap in r²SCAN on this structure."]}, "run_times": {"this_property": ["HSE06 single point with band energies (20 atoms, 18 k-points, bands at 8 k-points): 19 s on 32 vCPUs (AMD EPYC).", "r²SCAN single point (20 atoms, 18 k-points): 12 s on 4 vCPUs (AMD EPYC).", "r²SCAN single point (20 atoms, 54 k-points): 6 s on 16 vCPUs (AMD EPYC).", "r²SCAN single point with band energies, 4 runs (20 atoms, 18 k-points): from 7 s (bands at 10 k-points) to 13 s (bands at 36 k-points) on 16 vCPUs (AMD EPYC), summing to 38 s.", "r²SCAN+SOC single point with band energies (20 atoms, 18 k-points, with a search for the band edges over many further k-points): 21 s on 16 vCPUs (AMD EPYC).", "Together these used 28 vCPU-minutes.", "Of these, the runs added for a study of the band edges with spin–orbit coupling (methods run: r²SCAN, r²SCAN+SOC) used 18 vCPU-minutes.", "A calculation may also rest on runs that weren't added for it."]}}